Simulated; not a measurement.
{"formula": "CrRh12Zn3", "space_group": "P4/mmm", "property": "orbital make-up of the electronic states", "method": {"name": "r²SCAN, with Löwdin's projections of the states", "program": "our DFT code", "known_error": "In our tests on 61 crystals, our DFT code and VASP agreed within 0.05 eV on a centre and 1 point on a share nine times in ten, but another choice of orbitals often changes a share by 10 to 60% of itself, and typically moves a centre by 0.1 eV, or by 0.3 for an early metal's d and 0.7 for a metal's p."}, "notes": ["Our DFT code projects the states on free atoms' orbitals, made orthogonal by Löwdin's method, and our own script averages over energy, so counts and shares are approximate.", "A shell's centre is the mean energy of the middle 80% of its filled states, over all its element's atoms, and its marks are the means around their 10% and 90% points. Its count includes its share of the bonds, so a formally empty shell has one too.", "In our tests against measurement (in arXiv:1505.05245 and arXiv:2007.11150), r²SCAN put the d states of Zn and Cd 1.6 to 3.2 eV too high.", "Energies are from the Fermi level, and states are counted down to −12 eV, or −17 for Cr 3d and Zn 3d. A shell may have gaps between its marks, so its centre is a mean and needn't be a level. Weight in a distant band can pull a mark far out, and the centre too.", "Densities of states are of both spins, and are converged to about 5%, except beside narrow peaks and in dips. Those at the Fermi level are averaged over about 0.1 eV, so beside a steep edge they take in its tail.", "The rest of the states lies in shells that aren't named, such as most elements' outer s, or in no orbital, as between the atoms. Most metals' empty p shells aren't projected on, so their neighbours' counts and shares take in part of that weight.", "The remaining notes are on the crystal's structure and ground state.", "r²SCAN puts the magnetic metals Cr, Fe and Co too low in energy beside many of their compounds, so one that has been made can seem unstable, most of all where that element is among its competing phases.", "r²SCAN can give a metal moments that are too large, or that the real one lacks, and can choose the wrong order."], "structure": {"cell": {"a": 3.785, "c": 15.198}, "sites": [["Cr", "1a", 0, 0, 0], ["Rh", "1c", 0.5, 0.5, 0], ["Rh", "1d", 0.5, 0.5, 0.5], ["Rh", "2h", 0.5, 0.5, 0.2488], ["Rh", "4i", 0, 0.5, 0.1229], ["Rh", "4i", 0, 0.5, 0.3749], ["Zn", "1b", 0, 0, 0.5], ["Zn", "2g", 0, 0, 0.2504]], "relaxed_in": "r²SCAN", "starting_structure": "a calculated one from the Alexandria database"}, "values": {"filled_shells": {"Cr 3d": {"electrons_per_atom": 4.9, "centre_eV": -2.38, "lower_mark_eV": -4.9, "upper_mark_eV": -0.5}, "Rh 4d": {"electrons_per_atom": 8.3, "centre_eV": -2.69, "lower_mark_eV": -5.0, "upper_mark_eV": -0.6}, "Zn 3d": {"electrons_per_atom": 10.0, "centre_eV": -7.1, "lower_mark_eV": -7.3, "upper_mark_eV": -6.2}}, "states_at_the_fermi_level_per_eV_per_atom": 0.99, "mean_states_per_eV_per_atom_in_ranges_from_the_fermi_level": {"−1.5 to 0 eV": 1.39, "−0.3 to 0 eV": 1.16, "0 to 0.3 eV": 0.89, "0 to 1.5 eV": 0.8}, "shares_at_the_fermi_level_percent": {"Rh 4d": 84, "Cr 3d": 6, "Zn 3d": 1, "the rest": 10}, "states_at_the_fermi_level_per_eV_per_atom_of_its_element": {"Cr 3d": 0.91, "Rh 4d": 1.11, "Zn 3d": 0.026}}, "ground_state": {"method": "r²SCAN", "program": "our DFT code", "energy_above_hull_meV_per_atom": 62, "magnetic_order": "antiferromagnetic"}, "notes_on_the_results": {"notes": ["Within 1.5 eV of the Fermi level the density of states, per eV and atom and averaged over about 0.1 eV, is highest (1.74) at −0.80 eV. Within 1.5 eV of the Fermi level it is lowest (0.36) at the upper end of that range."]}, "run_times": {"this_property": ["Our DFT code, r²SCAN single point with density of states (32 atoms, 147 k-points, 720-point k-mesh for the density of states, spin-polarised): 4.2 min on 16 vCPUs (Intel Xeon)."]}}